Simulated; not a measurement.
{"formula": "BaPd4Si4", "space_group": "I4/m", "property": "Bader charges", "method": {"name": "r²SCAN, with Bader's analysis of the density", "program": "our DFT code", "known_error": "In our tests on over 100 crystals, our DFT code's and VASP's mean charges of an element differed by 0.01 e in the median, and by about 0.3 e at most, in perchlorates, where our DFT code's match a calculation with all the electrons."}, "notes": ["A Bader charge is not an oxidation state: in a salt it's usually smaller, and in an alloy it also counts how the atoms share the space.", "Our own script averages the atoms' charges, and gives any maximum of the density on a bond between two like atoms of a non-metal or metalloid to those atoms.", "Electrons between the atoms, as in an electride, count as an atom's unless the density has a maximum there."], "caution": "The crystal's structure or ground state is in some doubt; see the notes after the results.", "structure": {"cell": {"a": 8.478, "c": 4.58}, "sites": [["Ba", "2a", 0, 0, 0], ["Pd", "8h", 0.1895, 0.3341, 0], ["Si", "8h", 0.1161, 0.6098, 0]], "relaxed_in": "r²SCAN", "starting_structure": "a calculated one, made by putting other elements into a structure from the Materials Project or the Crystallography Open Database and relaxing it with the learned potential PET-OMat"}, "values": {"mean_charges_e": {"Ba": 1.35, "Pd": -0.89, "Si": 0.56}, "mean_basin_volumes_Å3": {"Ba": 26.5, "Pd": 21.0, "Si": 13.5}}, "ground_state": {"method": "r²SCAN", "program": "our DFT code", "energy_above_hull_meV_per_atom": 0, "magnetic_order": "none"}, "notes_on_the_results": {"notes": ["The remaining notes are on the crystal's structure and ground state.", "The crystal's relaxation began in space group I4 with 9 atoms in the primitive cell, and ended within 0.03 Å of the higher symmetry of space group I4/m.", "Learned potentials relaxed some other structures of this formula and put them higher, and DFT didn't calculate them, so one may still be lower."]}, "run_times": {"this_property": ["Our DFT code, r²SCAN single point with Bader charges (9 atoms, 648 k-points): 48 s on 4 vCPUs (AMD EPYC)."]}}